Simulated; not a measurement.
{"step": "RuO3* → RuO2* + O*", "face": "RuAl(110)", "about": "Part of a network of reactions for the thermal atomic layer deposition of RuAl on itself. The slab was cut from the crystal at rev-vdW-DF2's lattice (a = 2.993 Å), and is 6.3 Å thick, with its lowest 50% of atoms held and Al and Ru outermost. In rev-vdW-DF2 its surface energy is 42% above that of the lowest face that was tried, (100), at chemical potentials midway between those of the film's equilibria with its two neighbouring solids. In rev-vdW-DF2's tests of this slab with Cl, CO and an adatom, a finer k-mesh than the energies' moved an energy of adsorption by up to 0.007 eV (0.4%), a wider cell (where the site was the same) by 0.01 eV (0.6%), and more held layers by 0.05 eV (2.7%), where the percentages are of those energies' mean size. The clean slab has no moment in rev-vdW-DF2, but r²SCAN+rVV10 has a magnetic state that is 1 meV an atom lower, which isn't used.", "method": "Plane-wave PAW DFT in our DFT code. rev-vdW-DF2 made the structures and vibrations, from starts that learned potentials proposed, and r²SCAN+rVV10, optB88-vdW and RPBE are single points on those structures. optB88-vdW is close kin to rev-vdW-DF2, so their agreement shows little, and RPBE has no dispersion, so it binds large fragments too weakly. A star marks what is adsorbed. Each fragment is alone in its cell on a clean face, where a film that grows is crowded and rough. Energies are electronic, with no zero-point energy unless they say so. The slab is Al32Ru32, with its lowest 32 atoms held, in a cell of 1.01 nm² by 22.5 Å, with a dipole correction. Its k-mesh is 2×2 shifted for structures and 3×3 for energies, which are extrapolated from a Gaussian smearing of 0.2 eV. Each energy had a search for lower electronic states. rev-vdW-DF2's also tested for a magnet, and the other methods have spin only where it found one. Wavenumbers are with the slab held still, so by the reduced mass the stretch of a bond to one of its atoms is too low, by up to about half where that atom is much the lighter. Reactants and products are each at their lowest found, and apart, from runs that aren't among those timed here. Free molecules and solids were relaxed in rev-vdW-DF2 too, in cells and meshes of their own, and each method has one cutoff for them and the slab. Atoms count as bonded within 1.22 times the sum of their covalent radii plus 0.1 Å, and hollows of different stacking aren't told apart.", "search": "The learned potential PET-MAD began 18 scans and 40 guesses with the bonds half made, and refined the lowest, which it also tried at 24 other places. Another learned potential climbed from 32 copies of the lowest tops. A second search began from a low pose of RuO3* that DFT had relaxed, and DFT also tried pulling that apart. DFT tried 3 of the lowest paths, and a lower one may exist. Moves between sites and conformers are taken to be faster than the step. One calculator jumped between all these structures, which is the likely cause of any warning on its trajectory's energy.", "known_errors": ["Against 15 barriers of small molecules on Ru, Rh, Ir and NiAl, derived from measurements (three are those of functionals that match molecular beams, one of them RPBE), the mean absolute error was 0.41 eV (46% of the mean size) in rev-vdW-DF2, 0.50 (55%) in r²SCAN+rVV10, 0.35 (39%) in optB88-vdW and 0.16 (18%) in RPBE. On average rev-vdW-DF2 put the 7 from the gas 0.56 eV (77%) too low, the 5 splittings on the surface 0.29 eV (31%) too low and the 3 recombinations 0.28 eV (22%) too high. In rev-vdW-DF2, 29 differences between them of over 0.2 eV (0.87 on average) were 58% off, and 86% had the right sign. So rev-vdW-DF2 missed our pass mark (0.2 eV and 25%, with differences under 50% off and 85% right in sign). RPBE met it. Trends between faces are barely tested. No measured case had a halogen, a precursor or a large ligand, or was on Mo or a silicide.", "In all 26 whole reactions that were checked against tabulated enthalpies (of metal halides, carbonyls and RuO₄), all four methods put the way from the gaseous precursor to the film too far uphill, by a mean 1.6 to 1.9 eV a molecule (47% to 57% of the mean size). Their spread doesn't show this error, and how it's shared among the steps is unknown.", "A random 162 steps were searched again on PET-MAD alone, about three times as hard and from another seed. In rev-vdW-DF2 its top was over 0.1 eV lower (about 14% of a typical barrier) in 24, and that much higher in 11. Only 10 of the lower ones were converged saddles that lead to the products, and those were at most 0.5 eV lower.", "As a test of the program alone, VASP made r²SCAN+rVV10 single points on the same structures for 1099 steps of smaller fragments without spin. Its barriers differed from our DFT code's by a mean 0.004 eV (0.6% of their mean size), and by at most 0.03."], "outcome": "On the lowest proposed path DFT found no saddle, and its start relaxed straight to the products. The top is no stationary point: DFT relaxed it with its reacting coordinates held where PET-MAD's path was highest, and with springs on any other bond within the adsorbate that was about to part.", "top_above_the_reactants_eV": {"r²SCAN+rVV10": 0.09, "optB88-vdW": 0.35, "RPBE": 0.61}, "top_above_the_free_molecule_eV": {"r²SCAN+rVV10": -5.8, "optB88-vdW": -5.1, "RPBE": -3.29, "signs": "agree"}, "reaction_energy_eV": {"rev-vdW-DF2": -0.71, "r²SCAN+rVV10": -0.92, "optB88-vdW": -0.73, "RPBE": -0.35, "range": "0.57 eV, 84% of their mean size (0.21 eV without RPBE)", "signs": "agree"}, "rates": {"about": "By transition-state theory, at kT/h over the highest in free energy of the top and the two sides, with no tunnelling, diffusion or count of equivalent paths. Where two fragments meet, a constant is per site, and is to be multiplied by both coverages. The adsorbate's atoms vibrate harmonically on a rigid slab, with imaginary modes and those under 50 cm⁻¹ raised to that, which understates the entropy of what is loosely bound.", "°C": [200, 300, 400], "forward": {"rev-vdW-DF2_zero_point_change_to_the_top_eV": -0.01, "rev-vdW-DF2_prefactor_over_the_top_at_300_°C_per_s": "1.5e+12", "log10_rate_constant_per_s": {"rev-vdW-DF2": [8.4, 9.1, 9.6], "r²SCAN+rVV10": [11.4, 11.5, 11.6], "optB88-vdW": [8.6, 9.2, 9.7], "RPBE": [5.9, 7.0, 7.7], "range": [5.5, 4.5, 3.9], "range_without_RPBE": [3.0, 2.4, 2.0]}}, "backward": {"rev-vdW-DF2_zero_point_change_to_the_top_eV": -0.03, "rev-vdW-DF2_prefactor_over_the_top_at_300_°C_per_s": "9.6e+12", "log10_rate_constant_per_s": {"rev-vdW-DF2": [1.8, 3.8, 5.2], "r²SCAN+rVV10": [2.5, 4.3, 5.7], "optB88-vdW": [1.8, 3.7, 5.2], "RPBE": [3.1, 4.8, 6.1], "range": [1.3, 1.1, 0.9], "range_without_RPBE": [0.7, 0.6, 0.5]}}, "from_the_gas": {"about": "Of an ideal gas that is trapped at every collision, and then either leaves or takes this step, on 15 sites a nm².", "collisions_per_site_and_s_at_10_Pa": [6600.0, 6000.0, 5500.0], "log10_chance_per_collision": {"rev-vdW-DF2": [0.0, 0.0, 0.0], "r²SCAN+rVV10": [0.0, 0.0, 0.0], "optB88-vdW": [0.0, 0.0, 0.0], "RPBE": [0.0, 0.0, 0.0], "range": [0.0, 0.0, 0.0], "range_without_RPBE": [0.0, 0.0, 0.0]}}}, "in_rev-vdW-DF2": {"apart": {"RuO3*": "Ru to 2 Al and 2 Ru; O to 2 Al and 1 Ru (×2)", "RuO2*": "Ru to 2 Al and 2 Ru; O to 1 Al and 1 Ru; O to 2 Al and 1 Ru", "O*": "O to 1 Al and 2 Ru"}, "along_the_path": {"top": {"eV_against_the_top_on_the_structures_mesh": 0.0, "parting_Ru1–O2_Å": 2.16, "bonded": "Ru to 1 Al and 2 Ru; O to 1 Al and 2 Ru (×2); O to 1 Al and 1 Ru"}, "after": {"eV_against_the_top_on_the_structures_mesh": -0.4, "parting_Ru1–O2_Å": 2.84, "bonded": "Ru to 1 Al and 2 Ru; O to 1 Al and 2 Ru; O to 1 Al and 1 Ru (×2)"}}, "at_the_top": {"bonds_to_the_slab_Å": {"Ru1–Al(s)": [2.31], "Ru1–Ru(s)": [2.52, 2.56], "O2–Al(s)": [1.89], "O2–Ru(s)": [2.12, 2.15], "O3–Al(s)": [1.8], "O3–Ru(s)": [2.02, 2.31], "O4–Al(s)": [1.89], "O4–Ru(s)": [2.05]}, "own_bonds_Å": {"Ru1–O2": 2.16, "Ru1–O4": 1.98}, "bader_charge_e": -3.11, "bader_charges_e": {"Ru1": 0.33, "O2": -1.1, "O3": -1.22, "O4": -1.11}, "work_function_eV": {"clean": 4.91, "with_it": 4.96}, "d_band_centre_of_the_bonded_atoms_when_clean_eV": -0.83, "largest_move_of_a_slab_atom_Å": 0.35, "wavenumbers_cm-1": "101i 126 129 194 257 293 331 422 424 453 493 508", "structure_Å": "Ru1 0.00 0.00 1.73; O2 1.75 -1.16 1.21; O3 -1.61 -1.95 1.24; O4 1.18 1.58 1.59; Al(s) 0.88 -0.53 -0.34; Ru(s) -0.16 1.96 0.09; Ru(s) -1.81 -0.36 0.01; Ru(s) 3.44 -0.55 0.04; Ru(s) 1.79 -2.94 0.05; Al(s) -0.75 -3.00 0.05; Ru(s) -3.41 -2.78 0.05; Al(s) 2.51 1.89 0.27"}}, "notes": ["No barrier was sought between the gas and its adsorbed state."], "run_times": ["a search for a fragment's poses with the learned potential PET-MAD (68 atoms): 469 s on 16 vCPUs (Intel Xeon).", "a search for a step's saddles with the learned potential PET-MAD, 2 runs (68 atoms): 429 to 646 s each on 16 vCPUs (Intel Xeon).", "rev-vdW-DF2 search for a saddle and its ends in our DFT code, with the learned potential PET-MAD choosing the steps, 4 runs (68 atoms): 178 to 2,915 s each on 16 vCPUs (AMD EPYC, Intel Xeon).", "rev-vdW-DF2 relaxation of a slab in our DFT code (64 atoms): 22 s on 16 vCPUs (AMD EPYC).", "rev-vdW-DF2 single point on a slab in our DFT code, with a search for lower electronic states, 3 runs (64 to 68 atoms): 40 to 566 s each on 16 vCPUs (AMD EPYC, Intel Xeon).", "r²SCAN+rVV10 single point on a slab in our DFT code, with a search for lower electronic states, 2 runs (64 to 68 atoms): 60 to 101 s each on 16 vCPUs (AMD EPYC).", "optB88-vdW single point on a slab in our DFT code, with a search for lower electronic states, 2 runs (64 to 68 atoms): 61 to 65 s each on 16 vCPUs (Intel Xeon).", "RPBE single point on a slab in our DFT code, with a search for lower electronic states, 2 runs (64 to 68 atoms): 22 to 33 s each on 16 vCPUs (Intel Xeon).", "searches for saddles and their ends with a learned potential, and not DFT (68 atoms): 12 s on one shared H100.", "rev-vdW-DF2 force constants of an adsorbate by finite differences in our DFT code (68 atoms): 288 s on 16 vCPUs (Intel Xeon)."]}